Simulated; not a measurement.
{"formula": "Cd2P2O7·2H2O", "space_group": "P-1", "property": "relaxed structure and formation energy", "method": {"name": "r²SCAN", "program": "dft", "known_error": "On oxides and halides in our tests, it missed measured formation enthalpies by 0.07 eV per atom and volumes by 1% on average. Its competing phases and elements may have used any of our builds. Put on one zero, their energies agreed within 0.13 meV per atom in nine of ten, but about one magnetic run in fifty ended in another state."}, "notes": ["A learned potential took the relaxation's first steps, and DFT finished it. No distortion of lower symmetry was looked for, except any that an order of spins or orbitals brings, so the crystal may be unstable against one.", "The hull is built from a list of measured and predicted phases of these elements, in the same method. Most of those were relaxed by a learned potential and then loosely by DFT, which in a few left the potential's cell as it was.", "The formation energy leaves out zero-point energy, which matters with so much hydrogen.", "A label such as Cd1 counts that element's sites, in the structure's order.", "The formation energy is relative to hcp Cd, H₂ molecules, black P (measured enthalpies usually start from red P or else from white P, which lies higher) and O₂ molecules.", "Our list of phases has no other structure of this formula, so none was compared.", "The gap in r²SCAN is typically 20 to 30% too narrow, by our tests."], "values": {"formation_energy_eV_per_atom": -1.747, "energy_above_hull_meV_per_atom": 0, "cohesive_energy_eV_per_atom": 4.32, "band_gap_eV": 4.09, "gap_is_direct": false, "least_direct_gap_eV": 4.16, "density_g_per_cm3": 4.03, "volume_Å3_per_atom": 10.55, "magnetic_order": "none", "dimensions_of_bonding": 3, "is_polar": false, "nearest_neighbours_Å": {"H–O": 0.98, "P–O": 1.51, "Cd–O": 2.22}, "neighbours": {"Cd1": "7 O (6 at 2.27 to 2.49 and 1 at 2.87 Å) [1 more O at 3.39 Å]", "Cd2": "7 O at 2.22 to 2.61 Å", "H1, H2, H3 and H4": "1 O at 0.98 to 0.99 Å, facing 1 O at 1.75 to 1.85 Å (O–H···O 163 to 169°)", "P1 and P2": "4 O at 1.51 to 1.62 Å", "O1": "1 P at 1.53 Å and 3 Cd (1 at 2.27, 1 at 2.43 and 1 at 2.87 Å)", "O2": "2 H at 0.98 and 0.99 Å (104° apart) and 1 Cd at 2.46 Å", "O3, O8 and O9": "1 P at 1.51 to 1.53 Å and 2 Cd at 2.26 to 2.45 Å", "O4": "2 H at 0.98 Å (104° apart) and 2 Cd at 2.49 and 2.61 Å (Cd–O–Cd 129°)", "O5 and O7": "1 P at 1.51 to 1.53 Å and 1 Cd at 2.22 to 2.29 Å (P–O–Cd 125 to 138°)", "O6": "2 P at 1.62 Å (122° apart)"}, "shortest_distances_of_other_pairs_Å": {"Cd–P": 3.18, "Cd–Cd": 3.74}, "lowest_mixture_of_other_formulas": [{"formula": "Cd2P2O7", "space_group": "P-1", "share_of_atoms": 0.647, "formation_energy_eV_per_atom": -2.128, "structure_is_from": "the Materials Project"}, {"formula": "H2O", "space_group": "Cmc2_1", "share_of_atoms": 0.353, "formation_energy_eV_per_atom": -1.045, "structure_is_from": "the Materials Project"}], "energy_above_that_mixture_meV_per_atom": -1}, "structure": {"cell": {"a": 6.591, "b": 7.322, "c": 8.018, "alpha": 84.87, "beta": 76.38, "gamma": 72.57}, "sites": [["Cd", "2i", 0.1967, 0.2415, 0.0144], ["Cd", "2i", 0.2477, 0.6367, 0.2519], ["H", "2i", 0.1577, 0.2786, 0.5192], ["H", "2i", 0.1745, 0.0479, 0.356], ["H", "2i", 0.178, 0.101, 0.6428], ["H", "2i", 0.4078, 0.9794, 0.243], ["P", "2i", 0.2335, 0.5167, 0.6851], ["P", "2i", 0.3261, 0.7943, 0.8561], ["O", "2i", 0.0021, 0.5327, 0.7888], ["O", "2i", 0.091, 0.1747, 0.5622], ["O", "2i", 0.1471, 0.7647, 0.007], ["O", "2i", 0.2548, 0.9919, 0.2441], ["O", "2i", 0.2618, 0.4756, 0.4991], ["O", "2i", 0.2736, 0.724, 0.6896], ["O", "2i", 0.3145, 0.0045, 0.8163], ["O", "2i", 0.3949, 0.3717, 0.7753], ["O", "2i", 0.448, 0.3236, 0.1259]], "relaxed_in": "r²SCAN", "before_relaxation": {"source": "a guess, made by putting other elements into another crystal's structure, and relaxing or resizing it with learned potentials", "space_group": "P-1", "cell": {"a": 6.589, "b": 7.32, "c": 8.103, "alpha": 84.97, "beta": 77.06, "gamma": 72.51}, "sites": [["Cd", "2i", 0.193, 0.244, 0.0137], ["Cd", "2i", 0.2472, 0.6337, 0.2538], ["H", "2i", 0.156, 0.2803, 0.5268], ["H", "2i", 0.1743, 0.0493, 0.3543], ["H", "2i", 0.1764, 0.1037, 0.6514], ["H", "2i", 0.4045, 0.9817, 0.2394], ["P", "2i", 0.2349, 0.517, 0.6869], ["P", "2i", 0.3285, 0.7934, 0.8581], ["O", "2i", 0.0054, 0.5305, 0.7904], ["O", "2i", 0.0902, 0.1759, 0.5697], ["O", "2i", 0.1521, 0.7623, 0.0068], ["O", "2i", 0.2509, 0.9953, 0.2433], ["O", "2i", 0.2599, 0.4778, 0.5029], ["O", "2i", 0.2733, 0.725, 0.6929], ["O", "2i", 0.3157, 0.0044, 0.8212], ["O", "2i", 0.3981, 0.3709, 0.7752], ["O", "2i", 0.444, 0.3248, 0.1263]]}}, "notes_on_the_results": {"notes": ["Through its 7 O, Cd1 shares edges with 3 Cd and 1 P, and corners with 2 Cd and 4 P. Through its 7 O, Cd2 shares edges with 2 Cd, and corners with 2 Cd and 5 P. Through its 4 O, P1 shares an edge with 1 Cd, and corners with 4 Cd and 1 P (P–O–P 122°). Through its 4 O, P2 shares corners with 5 Cd and 1 P (P–O–P 122°).", "The relaxed crystal is itself among the listed phases, one built by analogy with a form of Ca₂H₄P₂O₉.", "No moments survive from a start with parallel spins.", "The band gap is indirect, from the zone-boundary point k = (0.5, 0.5, 0.5) to Γ. The least direct gap lies at Γ. Here k is in the reciprocal axes of the conventional cell."]}, "run_times": {"relaxation_and_ground_state": ["The learned potential PET-MAD, first guess at the structure, which DFT may not use (34 atoms): 16 s on 4 vCPUs (Intel Xeon).", "r²SCAN single point, 2 runs (34 atoms): 19 s (120 k-points) and 20 s (36 k-points, spin-polarised) on 16 vCPUs (Intel Xeon).", "r²SCAN relaxation (34 atoms, 36 k-points, 7 steps): 19 s on 16 vCPUs (Intel Xeon).", "r²SCAN single point with band energies, 2 runs (34 atoms, 36 k-points): 23 s (bands at 29 k-points) and 25 s (bands at 117 k-points) on 16 vCPUs (Intel Xeon).", "Together these used 29 vCPU-minutes."]}}